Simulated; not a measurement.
{"formula": "MgMnTiS4", "space_group": "Imma", "property": "orbital make-up of the electronic states", "method": {"name": "r²SCAN, with Löwdin's projections of the states", "program": "our DFT code", "known_error": "In our tests on 61 crystals, our DFT code and VASP agreed within 0.05 eV on a centre and 1 point on a share nine times in ten, but another choice of orbitals often changes a share by 10 to 60% of itself, and typically moves a centre by 0.1 eV, or by 0.3 for an early metal's d and 0.7 for a metal's p."}, "notes": ["Our DFT code projects the states on free atoms' orbitals, made orthogonal by Löwdin's method, and our own script averages over energy, so counts and shares are approximate.", "A shell's centre is the mean energy of the middle 80% of its filled states, over all its element's atoms, and its marks are the means around their 10% and 90% points. Its count includes its share of the bonds, so a formally empty shell has one too.", "Energies are from the Fermi level, and states are counted down to −12 eV, or −17 for Ti 3d and S 3p. A shell may have gaps between its marks, so its centre is a mean and needn't be a level. Weight in a distant band can pull a mark far out, and the centre too.", "Densities of states are of both spins, and are converged to about 5%, except beside narrow peaks and in dips. Those at the Fermi level are averaged over about 0.1 eV, so beside a steep edge they take in its tail.", "The rest of the states lies in shells that aren't named, such as most elements' outer s, or in no orbital, as between the atoms. Most metals' empty p shells aren't projected on, so their neighbours' counts and shares take in part of that weight.", "The remaining notes are on the crystal's structure and ground state.", "Without a U, r²SCAN can turn an insulating sulfide or selenide with moments into a metal, as r²SCAN did GaV₄S₈ in our tests, though most such metals had no gap in HSE06 either.", "r²SCAN can give a metal moments that are too large, or that the real one lacks, and can choose the wrong order."], "caution": "The crystal's structure or ground state is in some doubt; see the notes after the results.", "values": {"filled_shells": {"Mn 3d": {"electrons_per_atom": 5.2, "centre_eV": -3.2, "lower_mark_eV": -4.7, "upper_mark_eV": -1.2}, "Ti 3d": {"electrons_per_atom": 2.5, "centre_eV": -3.46, "lower_mark_eV": null, "upper_mark_eV": -0.7}, "S 3p": {"electrons_per_atom": 5.0, "centre_eV": -3.44, "lower_mark_eV": -5.2, "upper_mark_eV": -1.6}}, "states_at_the_fermi_level_per_eV_per_atom": 0.21, "mean_states_per_eV_per_atom_in_ranges_from_the_fermi_level": {"−1.5 to 0 eV": 0.23, "−0.3 to 0 eV": 0.31, "0 to 0.3 eV": 0.17, "0 to 1.5 eV": 0.57}, "shares_at_the_fermi_level_percent": {"Ti 3d": 41, "S 3p": 38, "Mn 3d": 16, "the rest": 4}, "states_at_the_fermi_level_per_eV_per_atom_of_its_element": {"Mn 3d": 0.24, "Ti 3d": 0.6, "S 3p": 0.14}}, "structure": {"cell": {"a": 7.204, "b": 7.275, "c": 10.691}, "sites": [["Mg", "4e", 0, 0.25, 0.6147], ["Mn", "4a", 0, 0, 0], ["Ti", "4c", 0.25, 0.25, 0.25], ["S", "8h", 0, 0.0188, 0.247], ["S", "8i", 0.2317, 0.25, 0.0208]], "relaxed_in": "r²SCAN", "starting_structure": "a calculated one from the Materials Project"}, "ground_state": {"method": "r²SCAN", "program": "our DFT code", "energy_above_hull_meV_per_atom": 67, "magnetic_order": "ferromagnetic", "kind_of_order_is_decided_in_this_method": false}, "notes_on_the_results": {"notes": ["Part of Ti 3d lies far down, among the s bands, which pull its lower mark down to −8.1 eV, so that isn't given as a value.", "Within 1.5 eV of the Fermi level the density of states, per eV and atom and averaged over about 0.1 eV, is highest (1.16) at +0.85 eV. It stays above half of that from +0.53 to +1.13 eV. Within 1.5 eV of the Fermi level it is lowest (0.066) at −1.15 eV.", "The remaining notes are on the crystal's structure and ground state.", "The magnetic order is undecided, since the lowest states are too close to rank with confidence."]}, "run_times": {"this_property": ["Our DFT code, r²SCAN single point with density of states (14 atoms, 7×7×7 k-mesh, 12×12×12 k-mesh for the density of states, spin-polarised): 88 s on 16 vCPUs (AMD EPYC)."]}}